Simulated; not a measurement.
{"formula": "Y3RhSi2", "space_group": "Pnma", "property": "surface energy and work function", "of": {"face": "(1 0 0)", "termination": "Si, with Y at 0.44 Å beneath it as cut"}, "method": {"name": "r²SCAN on a slab", "program": "dft", "known_error": "In our r²SCAN tests on four faces of Fe and Ni, work functions were 0.25 to 1.0 eV too low, and Fe's mean surface energy matched measurement; other magnets' are untested."}, "notes": ["The slab was started in the crystal's magnetic order, and no other was tried at the face.", "The surface stress is rough: in our test on one face of a metal, it went from 0.8 to 1.9 N/m with the mesh and the thickness.", "The cut breaks 17.0 Y–Si (3.00 to 3.20 Å), 8.5 Y–Y (3.68 to 3.77 Å) and 4.3 Y–Rh (3.00 Å) bonds per nm², for the two new faces together.", "The slab is bare and stoichiometric. A learned potential (PET-OMat) chose its cut and starting positions, from which r²SCAN relaxed it. A reconstruction may have been missed, and no other thickness was tried."], "caution": "The crystal's structure or ground state is in some doubt; see the notes after the results.", "values": {"surface_energy_J_per_m2": 1.27, "work_function_eV": 3.38, "tensile_surface_stress_averaged_over_directions_N_per_m": 0.8, "outer_atoms_move_out_from_slab_middle_A": {"Si": -0.2}}, "structure": {"cell": {"a": 11.533, "b": 4.158, "c": 11.314}, "sites": [["Y", "4c", 0.0569, 0.25, 0.1261], ["Y", "4c", 0.2166, 0.25, 0.8016], ["Y", "4c", 0.3808, 0.25, 0.0567], ["Rh", "4c", 0.1298, 0.25, 0.3671], ["Si", "4c", 0.3062, 0.25, 0.496], ["Si", "4c", 0.4816, 0.25, 0.8122]], "relaxed_in": "r²SCAN", "starting_structure": "a calculated one from the Alexandria database", "slab": {"atoms": 24, "thickness_A": 11.5, "surface_cell": {"a": 4.16, "b": 11.31, "gamma": 90.0}}}, "ground_state": {"method": "r²SCAN", "program": "dft", "energy_above_hull_meV_per_atom": 16, "magnetic_order": "ferromagnetic", "kind_of_order_is_decided_in_this_method": false}, "notes_on_the_results": {"notes": ["The remaining notes are on the crystal's structure and ground state.", "The magnetic order is undecided, since a rougher run with opposed spins, which are slight within the atomic spheres, ended near or below parallel spins and wasn't followed up. DFT often gives a metal weak moments that the real one lacks, so this one's may not be real."]}, "run_times": {"this_property": ["The learned potential PET-OMat, first guess at the structure, which DFT may not use (24 atoms): 7 s on 4 vCPUs (AMD EPYC).", "The learned potential PET-OMat, screening and relaxations of candidate slabs, 3 runs (at most 96 atoms): from 45 s (1 face) to 3.4 min (13 faces) on 16 vCPUs (Intel Xeon), summing to 5.4 min.", "r²SCAN relaxation in a fixed cell, 3 runs (spin-polarised, cell with vacuum): from 65 s (24 atoms, 36 k-points, 6 steps) to 3.8 min (48 atoms, 27 k-points, 5 steps) on 16 vCPUs, summing to 7.9 min.", "r²SCAN single point, 6 runs (spin-polarised): from 48 s (24 atoms, 390 k-points) to 5.7 min (48 atoms, 52 k-points, cell with vacuum) on 16 vCPUs, summing to 14 min.", "Together these used 7.4 vCPU-hours.", "These runs were for 3 cuts of its faces together."]}}